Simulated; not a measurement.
{"formula": "Y2AgCuO4", "space_group": "P-6m2", "property": "surface energy and band edges", "of": {"face": "(1 0 -1 1)", "terminations": ["half a plane of Y, with O at 0.69 Å beneath it as cut", "half a plane of Y, with O at 0.81 Å beneath it as cut"]}, "method": {"name": "r²SCAN on a slab, with HSE06 for the band edges that are marked so", "program": "dft", "known_error": "In our tests on ten faces, ionisation energies were on average 0.4 eV off in HSE06 and 0.8 in r²SCAN, and up to 1.1 and 1.7 too low (MgO), and seven faces' affinities 0.3 and 0.4 eV off on average, and up to 0.9 and 1.2; the surface energy is untested."}, "notes": ["The band edges are the crystal's own, and leave out the face's states in the gap, which either side may hold.", "The cut leaves half of one plane on each side, and a face that ends in a whole plane can have very different values.", "The cut breaks 11.6 Y–O (2.28 Å) bonds per nm², for the two new faces together.", "The slab's two sides differ, so its energy and stress are their means, and any pair of numbers is in the order of the terminations.", "The slab is bare and stoichiometric. A learned potential (PET-OMat) chose its cut and starting positions, from which r²SCAN relaxed it, with its middle held. A reconstruction may have been missed.", "The remaining notes are on the crystal's structure and ground state.", "r²SCAN binds monovalent Cu in oxides too weakly against divalent Cu and the metal, by about 0.1 eV for each Cu atom in our test against measurement. So it makes Cu₂O unstable against CuO and Cu, though the real one is stable.", "r²SCAN puts Cu's and Ag's filled d levels too high, so such a compound's gap is typically 0.8 to 1.5 eV too narrow, and can close."], "structure": {"cell": {"a": 3.518, "c": 11.87}, "sites": [["Ag", "1a", 0, 0, 0], ["Y", "2h", "1/3", "2/3", 0.2607], ["Cu", "1f", "2/3", "1/3", 0.5], ["O", "2g", 0, 0, 0.1734], ["O", "2i", "2/3", "1/3", 0.3476]], "relaxed_in": "r²SCAN", "starting_structure": "a calculated one from the Open Quantum Materials Database", "slab": {"atoms": 96, "thickness_A": 17.7, "surface_cell": {"a": 7.04, "b": 12.38, "gamma": 81.8}}}, "values": {"mean_surface_energy_J_per_m2": 1.15, "ionisation_energy_eV": [3.25, 3.25], "electron_affinity_eV": [0.88, 0.89], "ionisation_energy_hse06_eV": [3.79, 3.81], "electron_affinity_hse06_eV": [0.38, 0.4], "empty_surface_states_below_conduction_bottom_eV": 0.64, "mean_tensile_surface_stress_averaged_over_directions_N_per_m": -0.1, "outer_atoms_move_out_from_slab_middle_A": [{"Y": -0.27}, {"Y": -0.28}]}, "ground_state": {"method": "r²SCAN", "program": "dft", "energy_above_hull_meV_per_atom": 76, "magnetic_order": "none"}, "run_times": {"this_property": ["The learned potential PET-OMat, first guess at the structure, which DFT may not use (8 atoms): 10 s on 4 vCPUs (AMD EPYC).", "The learned potential PET-OMat, screening and relaxations of candidate slabs, 3 runs (at most 128 atoms): from 35 s (1 face) to 11 min (13 faces) on 16 vCPUs (AMD EPYC), summing to 14 min.", "r²SCAN single point, 9 runs (cell with vacuum): from 11 s (64 atoms, 2 k-points) to 2.6 min (48 atoms, 80 k-points) on 16 vCPUs (AMD EPYC), summing to 7.2 min.", "r²SCAN single point, 9 runs: from 13 s (8 atoms, 96 k-points) to 2.9 min (8 atoms, 1,760 k-points) on 4 vCPUs (AMD EPYC), summing to 6.1 min.", "r²SCAN relaxation in a fixed cell, 5 runs (cell with vacuum): from 21 s (32 atoms, 10 k-points, 5 steps) to 76 s (96 atoms, 6 k-points, 5 steps) on 16 vCPUs (AMD EPYC), summing to 3.7 min.", "r²SCAN relaxation in a fixed cell (16 atoms, 15 k-points, cell with vacuum, 5 steps): 26 s on 4 vCPUs (AMD EPYC).", "r²SCAN single point with band energies, 3 runs (cell with vacuum): from 43 s (32 atoms, 40 k-points, bands at 28 k-points) to 2.8 min (96 atoms, 6 k-points, bands at 17 k-points) on 16 vCPUs (AMD EPYC), summing to 4.2 min.", "r²SCAN single point with band energies, 2 runs (8 atoms, bands at 1 k-point): 7 s (98 k-points) and 7 s (72 k-points) on 4 vCPUs (AMD EPYC).", "HSE06 single point with band energies (8 atoms, 98 k-points, bands at 3 k-points): 17 s on 16 vCPUs (AMD EPYC).", "HSE06 single point, 3 runs (cell with vacuum): from 23 s (16 atoms, 15 k-points) to 90 s (32 atoms, 8 k-points) on 16 vCPUs (AMD EPYC), summing to 3.0 min.", "Together these used 9.1 vCPU-hours.", "These runs were for 4 cuts of its faces together."]}}